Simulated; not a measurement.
{"formula": "Mg2OSe", "space_group": "Pmmn", "property": "point defect", "of": {"defect": "F on Se's site"}, "method": {"name": "HSE06 supercell at one k-point, with the atoms held where r²SCAN left them after a search in PBEsol, and corrected for its size", "program": "VASP 6.6.1, with our DFT code for the band gap and the permittivities, and pydefect 0.10.1 for the correction"}, "notes": ["Charges from +1 to −1 were calculated, in a supercell of 64 atoms whose images lie 10.9 Å apart. There, at one mean-value k-point, away from Γ, VASP relaxed 13 defect structures with PBEsol, and then, with r²SCAN, the best at each charge that the defect held. A relaxation stops, often at its first step in the second functional, once it is predicted to gain under 4 meV more in the first or 8 meV in the second, and that gain is counted. One that runs out of steps may have up to 50 meV left. The size correction (after Kumagai and Oba) uses a static permittivity of 12.6 to 15.2 by axis.", "Only the nearest neighbours are listed, so longer bonds may be left out.", "The remaining notes are on the crystal's structure and ground state.", "The gap in r²SCAN is typically 20 to 30% too narrow, by our tests."], "caution": "Some of these results are doubtful; see the notes after them.", "structure": {"origin_choice": 2, "cell": {"a": 3.684, "b": 4.047, "c": 8.092}, "sites": [["Mg", "2a", 0.25, 0.25, 0.1697], ["Mg", "2b", 0.25, 0.75, 0.4538], ["O", "2a", 0.25, 0.25, 0.4237], ["Se", "2a", 0.25, 0.25, 0.8339]], "relaxed_in": "r²SCAN", "starting_structure": "a calculated one from the Alexandria database"}, "values": {"host_band_gap_eV": 3.57, "stable_charges": [1, 0, -1], "transition_levels": [{"charges": "+1/0", "above_valence_band_eV": 2.99, "below_conduction_band_eV": 0.58}, {"charges": "0/-1", "above_valence_band_eV": 3.03, "below_conduction_band_eV": 0.54}]}, "ground_state": {"method": "r²SCAN", "program": "our DFT code", "energy_above_hull_meV_per_atom": 71, "magnetic_order": "none"}, "notes_on_the_results": {"notes": ["VASP then ran HSE06 on three of the defect's structures and on the perfect cell, with the atoms held. Those are the states that were stable in r²SCAN or might become so, and the hybrid hasn't tested any other charge. The valence-band top is the perfect cell's highest level, moved by r²SCAN's step from its k-point to the true top, and the gap of 3.6 eV is HSE06's by our DFT code.", "As the Fermi level rises through the gap, the defect's charge goes from +1 to 0, then −1. (+1/0) lies 2.99 eV above the valence-band top and 0.58 eV below the conduction-band bottom. (0/−1) lies 3.03 eV above the valence-band top and 0.54 eV below the conduction-band bottom.", "Counting from the valence-band top, the study from r²SCAN's energies, in the same gap, has (+1/0) at 3.00 eV; (0/−1) at 3.16 eV.", "At a charge of +1, it has 3 Mg at 2.02 to 2.91 Å, where Se had 7 Mg at 2.72 to 2.97 Å (of which 4 Mg are now 3.18 to 3.60 Å away), and lies 0.8 Å off the site. At a charge of 0, with one unpaired electron and 70% of the atoms' spin on two Mg, three Se, one F and two O, it has 3 Mg at 1.97 to 2.75 Å, where Se had 7 Mg at 2.72 to 2.97 Å (of which 4 Mg are now 3.31 to 3.57 Å away), and lies 1.1 Å off the site. At a charge of −1, it has 5 Mg at 1.98 to 2.92 Å, where Se had 7 Mg at 2.72 to 2.97 Å (of which 3 Mg are now 3.44 to 3.55 Å away), and lies 1.4 Å off the site.", "The charge 0 is stable by only 0.02 eV, which is within this method's error, so it may not be stable at all. HSE06 often makes so wide a gap too narrow, by a few tenths of an eV or, in the widest, by over 2 eV, so levels may lie further from one edge or both than is given, and one just inside the true gap may be missed."], "on_the_method": {"known_error": "Twenty donors' levels were 0.13 eV from measured ones on average, but the eight deeper than 0.1 eV were 0.3 off and the worst 1.2."}}, "run_times": {"this_property": ["Our DFT code, r²SCAN single point (8 atoms, 72 k-points): 5 s on 4 vCPUs (Intel Xeon 6975P-C).", "Our DFT code, HSE06 single point with band energies (8 atoms, 75 k-points, bands at 3 k-points): 28 s on 16 vCPUs (Intel Xeon).", "Our DFT code, r²SCAN single point with band energies (8 atoms, 160 k-points, bands at 4 k-points): 5 s on 4 vCPUs (AMD EPYC 9R45).", "Our DFT code, r²SCAN DFPT Γ-point phonons, permittivity and Born charges with their ground state (8 atoms, 72 k-points, 500-point k-mesh for the density and further k-points of its own for the field's response): 26 s on 16 vCPUs (AMD EPYC).", "pydefect, finite-size charge corrections, 13 runs: 1 to 3 s each on 4 vCPUs (AMD EPYC), summing to 29 s.", "Its runs, timed or not, include those on the perfect crystal, and the semilocal search for the defect's structures."]}}